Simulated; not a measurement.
{"material": "amorphous Si₃N₄ on InAlAs₂", "family": "amorphous insulators on silicon, germanium and other cubic channels", "design": {"channel": "InAlAs2", "host": "Si", "guest": "Si", "share": 0.5, "nitrogen": 1}, "what": "one periodic stack of amorphous Si₃N₄ and InAlAs₂(001), with two interfaces", "formula": "Al24In24As40N116Si81", "method": "A stack is periodic, with two abrupt interfaces on InAlAs₂(001), and has no native oxide, interlayer, hydrogen or fixed charge. Both of the channel's faces end in Al and In. The insulator has just enough extra anions to take the electrons of the faces' cut bonds. The channel is an unstrained, ordered cell of eight atoms, and not a random alloy. The insulator was melted and quenched between the faces by the learned potential PET-MAD, with every mass set to 25 u, under restraints that keep the channel whole, its back bonds free of anions, the anions apart and the film unpolarised. Then r²SCAN relaxed it for up to about eight steps at one k-point, with the channel's inner planes held, and lined up the two sides by the potentials at their atoms. The insulator's edges are medians over 4 cells of the glass alone, which PET-MAD quenched and r²SCAN relaxed. They are from PBE0 with 1/ε∞ of exact exchange, in one snapshot of PET-MAD's zero-point and 300 K vibrations. The channel's edges are HSE06's at r²SCAN's lattice, with the valence edge raised as spin–orbit coupling raises r²SCAN's. The code is our DFT code, but for the channel's lattice and spin–orbit shift and the glass's ε∞, which are VASP's.", "check_against_measurements": {"summary": "This method failed its check, against internal photoemission from one group on 12 channels and photoemission from seven groups on silicon. Between channels, a change in the insulator's conduction edge over the channel's valence edge was 0.68 eV off (root mean square), where 0.5 was allowed and predicting no change gives 0.70. A change of insulator was 0.69 eV off for electrons, against 0.64, and 0.87 for holes, against 0.92. Without silica, both were about twice as far off as predicting no change. Against internal photoemission, the conduction edges of insulators other than silica lay 0.5 eV too low on silicon, on average, and 0.5 eV too high on germanium. Barriers for holes were 0.7 eV too high on average, and Al₂O₃'s and HfO₂'s on silicon 0.9 to 2.3 eV too high. Nine of the alloy channels weren't compared, SiGe among them. The channel's gap, which the barrier for electrons subtracts, is unchecked, as are the density, the permittivity and the bonds.", "properties": {}}, "caveats": ["The potential feels no long-range field, and it sets where the ions near the interface end up, and so the interface's dipole. Melting eight pairs again in r²SCAN moved their mean barriers by up to 0.7 eV, and the standard errors leave that out.", "A stack has a gap if r²SCAN gives it over 0.3 eV at its one k-point. The others are averaged in, and the mean is unsound if they are the majority.", "By our own rule, a cell is partly crystallised if its cations' strongest Bragg peak is over half a perfect crystal's. Glassy ones have 0.15 to 0.4 of it, and some lie between.", "The hybrid's gaps of these glasses can miss those of real films by about 2 eV either way. Silica's is 9.9 eV against a measured 8.9 (Afanas'ev and Stesmans, 2000)."], "this_stack": {"electron_barrier_ev": 0.814, "hole_barrier_ev": 2.479, "r2scan_gap_at_one_k_point_ev": 1.464}, "mean_of_all_stacks": {"electron_barrier_ev": null, "hole_barrier_ev": null, "percent_with_a_gap": 30.0}, "partly_crystallised": false, "strongest_bragg_peak_of_the_cations": 0.246, "mean_atom_of_the_channel_faces": {"bonds_to_insulator_anions": 2.0, "bonds_to_insulator_cations": 0.25, "bonds_along_the_face": 0.125, "share_with_under_four_bonds": 0.188}, "largest_force_left_ev_angstrom": 0.143, "quench_ps": 13.8, "structure_from_learned_potential": {"lattice_angstrom": [[11.771, 0.0, 0.0], [0.0, 11.771, 0.0], [0.0, 0.0, 33.218]], "sites_fractional": [["Al", 0.9819, 0.9619, 0.4503], ["In", 0.2082, 0.1637, 0.4502], ["Al", 0.9563, 0.4755, 0.4438], ["In", 0.3171, 0.7731, 0.4326], ["Al", 0.5019, 0.9791, 0.451], ["In", 0.7858, 0.2636, 0.4596], ["Al", 0.5342, 0.529, 0.4305], ["In", 0.785, 0.7684, 0.429], ["As", 0.1015, 0.3516, 0.4053], ["As", 0.3866, 0.1125, 0.4052], ["As", 0.1243, 0.8649, 0.4035], ["As", 0.3957, 0.6208, 0.3861], ["As", 0.6254, 0.3599, 0.4012], ["As", 0.8842, 0.1182, 0.4042], ["As", 0.6249, 0.8888, 0.3958], ["As", 0.9005, 0.6174, 0.3924], ["Al", 0.9922, 0.2425, 0.3565], ["In", 0.2506, 0.9988, 0.3556], ["Al", 0.0109, 0.7512, 0.3537], ["In", 0.2332, 0.4834, 0.3565], ["Al", 0.5005, 0.2502, 0.3573], ["In", 0.7583, 0.014, 0.3531], ["Al", 0.511, 0.7607, 0.3511], ["In", 0.746, 0.4923, 0.3547], ["As", 0.1142, 0.125, 0.3101], ["As", 0.3858, 0.375, 0.3101], ["As", 0.1142, 0.625, 0.3101], ["As", 0.3858, 0.875, 0.3101], ["As", 0.6142, 0.125, 0.3101], ["As", 0.8858, 0.375, 0.3101], ["As", 0.6142, 0.625, 0.3101], ["As", 0.8858, 0.875, 0.3101], ["Al", 0.0, 0.0, 0.2658], ["In", 0.25, 0.25, 0.2658], ["Al", 0.0, 0.5, 0.2658], ["In", 0.25, 0.75, 0.2658], ["Al", 0.5, 0.0, 0.2658], ["In", 0.75, 0.25, 0.2658], ["Al", 0.5, 0.5, 0.2658], ["In", 0.75, 0.75, 0.2658], ["As", 0.1142, 0.375, 0.2215], ["As", 0.3858, 0.125, 0.2215], ["As", 0.1142, 0.875, 0.2215], ["As", 0.3858, 0.625, 0.2215], ["As", 0.6142, 0.375, 0.2215], ["As", 0.8858, 0.125, 0.2215], ["As", 0.6142, 0.875, 0.2215], ["As", 0.8858, 0.625, 0.2215], ["Al", 0.0, 0.25, 0.1772], ["In", 0.25, 0.0, 0.1772], ["Al", 0.0, 0.75, 0.1772], ["In", 0.25, 0.5, 0.1772], ["Al", 0.5, 0.25, 0.1772], ["In", 0.75, 0.0, 0.1772], ["Al", 0.5, 0.75, 0.1772], ["In", 0.75, 0.5, 0.1772], ["As", 0.1142, 0.125, 0.1329], ["As", 0.3858, 0.375, 0.1329], ["As", 0.1142, 0.625, 0.1329], ["As", 0.3858, 0.875, 0.1329], ["As", 0.6142, 0.125, 0.1329], ["As", 0.8858, 0.375, 0.1329], ["As", 0.6142, 0.625, 0.1329], ["As", 0.8858, 0.875, 0.1329], ["Al", 0.9918, 0.012, 0.0904], ["In", 0.2544, 0.2495, 0.0884], ["Al", 0.9993, 0.5021, 0.0887], ["In", 0.2462, 0.7593, 0.0901], ["Al", 0.508, 0.0057, 0.0833], ["In", 0.7473, 0.2491, 0.0861], ["Al", 0.4931, 0.5085, 0.0916], ["In", 0.7437, 0.7587, 0.0868], ["As", 0.1183, 0.3794, 0.0455], ["As", 0.4026, 0.1565, 0.0398], ["As", 0.1169, 0.8967, 0.0509], ["As", 0.4025, 0.6465, 0.048], ["As", 0.6168, 0.406, 0.0459], ["As", 0.8948, 0.1384, 0.0408], ["As", 0.6136, 0.8729, 0.0362], ["As", 0.9102, 0.6509, 0.0445], ["Al", 0.0334, 0.2471, 0.9932], ["In", 0.2454, 0.0333, 0.0086], ["Al", 0.0299, 0.7948, 0.9954], ["In", 0.2302, 0.547, 0.0128], ["Al", 0.4739, 0.3699, 0.9947], ["In", 0.8018, 0.9594, 0.0069], ["Al", 0.4562, 0.6227, 0.9739], ["In", 0.7763, 0.5211, 0.0071], ["N", 0.1718, 0.1923, 0.7845], ["Si", 0.6467, 0.4323, 0.7055], ["N", 0.323, 0.0147, 0.7769], ["N", 0.6449, 0.7948, 0.748], ["N", 0.816, 0.6946, 0.8002], ["Si", 0.9596, 0.6775, 0.8084], ["N", 0.6394, 0.476, 0.5276], ["Si", 0.567, 0.7484, 0.4843], ["Si", 0.0635, 0.2932, 0.6437], ["Si", 0.0137, 0.4609, 0.9308], ["Si", 0.4046, 0.9735, 0.6811], ["N", 0.3211, 0.2566, 0.7256], ["N", 0.16, 0.9585, 0.603], ["Si", 0.9752, 0.94, 0.8011], ["Si", 0.1874, 0.8004, 0.8167], ["N", 0.0591, 0.9814, 0.7603], ["Si", 0.0099, 0.9274, 0.7166], ["N", 0.6074, 0.7547, 0.6602], ["N", 0.753, 0.2842, 0.5849], ["N", 0.6728, 0.2347, 0.5144], ["N", 0.3982, 0.2802, 0.6444], ["Si", 0.9272, 0.1898, 0.8227], ["N", 0.6166, 0.1406, 0.8926], ["Si", 0.3441, 0.4038, 0.8405], ["N", 0.6604, 0.8412, 0.8345], ["N", 0.6426, 0.3845, 0.8865], ["N", 0.2263, 0.9213, 0.8433], ["N", 0.1857, 0.1194, 0.8873], ["Si", 0.7101, 0.3324, 0.843], ["Si", 0.9172, 0.9096, 0.9178], ["N", 0.2867, 0.2962, 0.5758], ["N", 0.4593, 0.2614, 0.4818], ["N", 0.0215, 0.7815, 0.7179], ["N", 0.2927, 0.0749, 0.6755], ["Si", 0.9076, 0.6943, 0.5981], ["N", 0.3634, 0.4511, 0.7896], ["Si", 0.327, 0.6494, 0.8707], ["Si", 0.6287, 0.2696, 0.92], ["Si", 0.8221, 0.0205, 0.6632], ["Si", 0.7216, 0.8745, 0.8817], ["N", 0.9051, 0.9653, 0.6262], ["N", 0.1037, 0.1875, 0.5479], ["Si", 0.1157, 0.0133, 0.8624], ["Si", 0.0896, 0.0826, 0.5839], ["N", 0.7815, 0.4467, 0.8211], ["N", 0.5887, 0.8886, 0.909], ["N", 0.2134, 0.597, 0.7359], ["Si", 0.059, 0.1258, 0.7573], ["Si", 0.5179, 0.813, 0.6239], ["N", 0.7425, 0.6042, 0.878], ["N", 0.8513, 0.7951, 0.8917], ["Si", 0.3861, 0.1841, 0.6816], ["N", 0.3063, 0.6856, 0.6685], ["Si", 0.4074, 0.2109, 0.9356], ["N", 0.8281, 0.6429, 0.5057], ["Si", 0.6437, 0.0969, 0.6915], ["N", 0.755, 0.1549, 0.659], ["N", 0.7445, 0.0281, 0.5584], ["N", 0.7692, 0.23, 0.9333], ["Si", 0.2344, 0.2299, 0.5334], ["Si", 0.1555, 0.4605, 0.5115], ["Si", 0.1256, 0.6387, 0.9306], ["N", 0.3476, 0.8884, 0.552], ["N", 0.2636, 0.6631, 0.8234], ["N", 0.1172, 0.1307, 0.973], ["Si", 0.8164, 0.7911, 0.5134], ["Si", 0.3791, 0.0279, 0.5352], ["N", 0.9222, 0.4036, 0.895], ["Si", 0.8785, 0.4791, 0.6612], ["Si", 0.5898, 0.2261, 0.7657], ["Si", 0.514, 0.7574, 0.9179], ["Si", 0.8827, 0.6511, 0.8896], ["N", 0.973, 0.5514, 0.6946], ["N", 0.4618, 0.0464, 0.849], ["Si", 0.7401, 0.8199, 0.79], ["Si", 0.0043, 0.1203, 0.5165], ["Si", 0.7877, 0.2823, 0.6361], ["N", 0.4289, 0.8448, 0.8034], ["N", 0.0368, 0.5146, 0.4909], ["N", 0.0414, 0.62, 0.7718], ["N", 0.1582, 0.4929, 0.9332], ["N", 0.4052, 0.7597, 0.953], ["Si", 0.9489, 0.5817, 0.5242], ["N", 0.5239, 0.037, 0.5143], ["N", 0.3967, 0.2715, 0.8577], ["N", 0.4184, 0.0755, 0.9299], ["Si", 0.3567, 0.8789, 0.7583], ["Si", 0.5309, 0.7649, 0.8285], ["N", 0.0028, 0.0568, 0.8326], ["N", 0.2945, 0.116, 0.5097], ["Si", 0.7287, 0.5926, 0.8252], ["N", 0.8041, 0.7489, 0.6915], ["N", 0.0907, 0.1594, 0.6296], ["N", 0.8898, 0.8569, 0.4755], ["N", 0.1159, 0.3881, 0.7522], ["N", 0.4922, 0.6828, 0.5224], ["Si", 0.3036, 0.4423, 0.571], ["N", 0.8833, 0.1939, 0.5125], ["Si", 0.3135, 0.1532, 0.7682], ["N", 0.4259, 0.6426, 0.7473], ["N", 0.0987, 0.1748, 0.7094], ["N", 0.1731, 0.3611, 0.6683], ["Si", 0.0441, 0.8953, 0.6328], ["N", 0.8152, 0.5941, 0.6354], ["Si", 0.7139, 0.6543, 0.668], ["N", 0.3699, 0.0835, 0.5852], ["Si", 0.4027, 0.2252, 0.5939], ["N", 0.8546, 0.8089, 0.5656], ["N", 0.3497, 0.503, 0.8804], ["N", 0.5601, 0.3473, 0.7341], ["Si", 0.39, 0.3781, 0.4936], ["Si", 0.3186, 0.3991, 0.6566], ["N", 0.4612, 0.8343, 0.464], ["Si", 0.7654, 0.1321, 0.8928], ["N", 0.0328, 0.8075, 0.817], ["Si", 0.532, 0.1928, 0.5161], ["N", 0.9593, 0.3675, 0.9672], ["N", 0.684, 0.1294, 0.742], ["N", 0.229, 0.9339, 0.9537], ["Si", 0.1734, 0.2989, 0.7163], ["N", 0.4381, 0.7047, 0.5996], ["Si", 0.4908, 0.1867, 0.8328], ["N", 0.5934, 0.6354, 0.8041], ["N", 0.8031, 0.9944, 0.8981], ["Si", 0.7761, 0.1733, 0.5448], ["N", 0.6144, 0.2572, 0.8151], ["Si", 0.6669, 0.5261, 0.9132], ["Si", 0.2979, 0.4437, 0.927], ["N", 0.3709, 0.4603, 0.701], ["Si", 0.3134, 0.9532, 0.5995], ["N", 0.093, 0.954, 0.6765], ["Si", 0.8415, 0.3552, 0.9359], ["Si", 0.3388, 0.6055, 0.7066], ["N", 0.0483, 0.9619, 0.9049], ["Si", 0.2543, 0.2419, 0.8775], ["N", 0.332, 0.4931, 0.6187], ["N", 0.1583, 0.7114, 0.9749], ["N", 0.195, 0.5168, 0.5534], ["N", 0.6725, 0.8373, 0.5062], ["Si", 0.683, 0.8322, 0.6987], ["N", 0.4468, 0.2019, 0.7816], ["N", 0.2345, 0.3428, 0.4958], ["N", 0.81, 0.2128, 0.8516], ["Si", 0.9427, 0.7053, 0.6838], ["N", 0.8172, 0.442, 0.467], ["N", 0.2064, 0.3507, 0.844], ["Si", 0.1242, 0.3238, 0.8024], ["Si", 0.8208, 0.0637, 0.7525], ["Si", 0.5196, 0.0276, 0.8988], ["N", 0.5191, 0.2883, 0.9518], ["N", 0.7473, 0.4619, 0.9497], ["N", 0.6366, 0.6304, 0.4606], ["N", 0.5776, 0.6269, 0.937], ["N", 0.5253, 0.2491, 0.5667], ["Si", 0.4509, 0.7817, 0.5561], ["N", 0.4182, 0.4456, 0.542], ["N", 0.9791, 0.6111, 0.9282], ["Si", 0.1492, 0.0847, 0.6708], ["Si", 0.073, 0.5215, 0.7365], ["Si", 0.5748, 0.6607, 0.752], ["Si", 0.7317, 0.5385, 0.4896], ["N", 0.9932, 0.755, 0.6362], ["Si", 0.3637, 0.9647, 0.8244], ["Si", 0.3183, 0.5954, 0.7806], ["N", 0.7472, 0.3932, 0.672], ["N", 0.9683, 0.5928, 0.5719], ["N", 0.8316, 0.9379, 0.7846], ["Si", 0.6423, 0.3394, 0.5525], ["N", 0.457, 0.7231, 0.8711], ["N", 0.9787, 0.025, 0.5566], ["N", 0.9322, 0.3481, 0.642], ["N", 0.9598, 0.585, 0.8481], ["Si", 0.2654, 0.7971, 0.9466], ["N", 0.4085, 0.9062, 0.6361], ["N", 0.4223, 0.8796, 0.7159], ["N", 0.9912, 0.3249, 0.8218], ["N", 0.9171, 0.1629, 0.771], ["N", 0.9219, 0.8799, 0.9685], ["Si", 0.5013, 0.5377, 0.5179], ["Si", 0.6304, 0.9435, 0.5412], ["Si", 0.1437, 0.0398, 0.9349], ["N", 0.2242, 0.8087, 0.7661], ["N", 0.3744, 0.4818, 0.9704], ["Si", 0.3474, 0.6321, 0.6268], ["Si", 0.9192, 0.4406, 0.845], ["N", 0.0647, 0.0719, 0.4741], ["N", 0.2275, 0.7108, 0.9031], ["N", 0.8887, 0.0096, 0.709], ["N", 0.2907, 0.2964, 0.9255], ["N", 0.5004, 0.1001, 0.6871], ["Si", 0.8653, 0.9544, 0.576], ["N", 0.69, 0.9639, 0.6788], ["Si", 0.4104, 0.3787, 0.7437], ["N", 0.6448, 0.5733, 0.7114], ["N", 0.5665, 0.8607, 0.5771], ["N", 0.4402, 0.4989, 0.4718], ["Si", 0.1273, 0.7217, 0.7459]]}, "structure_after_r2scan": {"lattice_angstrom": [[11.771, 0.0, 0.0], [0.0, 11.771, 0.0], [0.0, 0.0, 33.218]], "sites_fractional": [["Al", 0.9705, 0.9532, 0.4499], ["In", 0.195, 0.1547, 0.4497], ["Al", 0.9484, 0.4671, 0.443], ["In", 0.3015, 0.7632, 0.434], ["Al", 0.4907, 0.9677, 0.4505], ["In", 0.7752, 0.2546, 0.4601], ["Al", 0.5196, 0.5188, 0.43], ["In", 0.774, 0.759, 0.4286], ["As", 0.0965, 0.3453, 0.4051], ["As", 0.3783, 0.1072, 0.4059], ["As", 0.1154, 0.8595, 0.4032], ["As", 0.3868, 0.6176, 0.386], ["As", 0.6197, 0.3532, 0.402], ["As", 0.8785, 0.1148, 0.4043], ["As", 0.6185, 0.8841, 0.3962], ["As", 0.8933, 0.6114, 0.3924], ["Al", 0.9878, 0.2385, 0.3559], ["In", 0.2464, 0.9938, 0.3556], ["Al", 0.0049, 0.7466, 0.3534], ["In", 0.2287, 0.4784, 0.3564], ["Al", 0.496, 0.2448, 0.3569], ["In", 0.7534, 0.009, 0.3533], ["Al", 0.5047, 0.7559, 0.3515], ["In", 0.7396, 0.4857, 0.3544], ["As", 0.1142, 0.125, 0.3101], ["As", 0.3858, 0.375, 0.3101], ["As", 0.1142, 0.625, 0.3101], ["As", 0.3858, 0.875, 0.3101], ["As", 0.6142, 0.125, 0.3101], ["As", 0.8858, 0.375, 0.3101], ["As", 0.6142, 0.625, 0.3101], ["As", 0.8858, 0.875, 0.3101], ["Al", 0.0, 0.0, 0.2658], ["In", 0.25, 0.25, 0.2658], ["Al", 0.0, 0.5, 0.2658], ["In", 0.25, 0.75, 0.2658], ["Al", 0.5, 0.0, 0.2658], ["In", 0.75, 0.25, 0.2658], ["Al", 0.5, 0.5, 0.2658], ["In", 0.75, 0.75, 0.2658], ["As", 0.1142, 0.375, 0.2215], ["As", 0.3858, 0.125, 0.2215], ["As", 0.1142, 0.875, 0.2215], ["As", 0.3858, 0.625, 0.2215], ["As", 0.6142, 0.375, 0.2215], ["As", 0.8858, 0.125, 0.2215], ["As", 0.6142, 0.875, 0.2215], ["As", 0.8858, 0.625, 0.2215], ["Al", 0.0, 0.25, 0.1772], ["In", 0.25, 0.0, 0.1772], ["Al", 0.0, 0.75, 0.1772], ["In", 0.25, 0.5, 0.1772], ["Al", 0.5, 0.25, 0.1772], ["In", 0.75, 0.0, 0.1772], ["Al", 0.5, 0.75, 0.1772], ["In", 0.75, 0.5, 0.1772], ["As", 0.1142, 0.125, 0.1329], ["As", 0.3858, 0.375, 0.1329], ["As", 0.1142, 0.625, 0.1329], ["As", 0.3858, 0.875, 0.1329], ["As", 0.6142, 0.125, 0.1329], ["As", 0.8858, 0.375, 0.1329], ["As", 0.6142, 0.625, 0.1329], ["As", 0.8858, 0.875, 0.1329], ["Al", 0.9928, 0.0084, 0.0904], ["In", 0.2495, 0.2532, 0.088], ["Al", 0.9962, 0.5015, 0.0885], ["In", 0.2479, 0.7559, 0.0903], ["Al", 0.5095, 0.0016, 0.0839], ["In", 0.7481, 0.2483, 0.0869], ["Al", 0.4933, 0.5071, 0.0913], ["In", 0.7422, 0.7584, 0.087], ["As", 0.1038, 0.3698, 0.0446], ["As", 0.3894, 0.1543, 0.0358], ["As", 0.1085, 0.8827, 0.0505], ["As", 0.3984, 0.6413, 0.0465], ["As", 0.6081, 0.3941, 0.0455], ["As", 0.8883, 0.1295, 0.0412], ["As", 0.6043, 0.8666, 0.0363], ["As", 0.8992, 0.6424, 0.0429], ["Al", 0.0212, 0.2292, 0.9928], ["In", 0.2308, 0.019, 0.0077], ["Al", 0.0152, 0.778, 0.9957], ["In", 0.2238, 0.5334, 0.0151], ["Al", 0.46, 0.3487, 0.9966], ["In", 0.7914, 0.9524, 0.0069], ["Al", 0.4418, 0.6015, 0.9733], ["In", 0.7604, 0.5116, 0.006], ["N", 0.1551, 0.1721, 0.7841], ["Si", 0.6289, 0.4109, 0.706], ["N", 0.3044, 0.9927, 0.7769], ["N", 0.6279, 0.7732, 0.7478], ["N", 0.798, 0.6735, 0.7998], ["Si", 0.9412, 0.656, 0.8078], ["N", 0.6259, 0.462, 0.5268], ["Si", 0.5539, 0.736, 0.4835], ["Si", 0.0471, 0.2725, 0.6441], ["Si", 0.9991, 0.4391, 0.9301], ["Si", 0.3871, 0.9528, 0.6812], ["N", 0.3053, 0.236, 0.7262], ["N", 0.1438, 0.9392, 0.6028], ["Si", 0.9579, 0.9187, 0.8007], ["Si", 0.1693, 0.7779, 0.8168], ["N", 0.0416, 0.96, 0.7599], ["Si", 0.9926, 0.9062, 0.7163], ["N", 0.5903, 0.7346, 0.6595], ["N", 0.7365, 0.2675, 0.5852], ["N", 0.6583, 0.2197, 0.5142], ["N", 0.3825, 0.2597, 0.6449], ["Si", 0.9088, 0.1686, 0.8222], ["N", 0.5965, 0.1217, 0.8909], ["Si", 0.3249, 0.3824, 0.8404], ["N", 0.6429, 0.8194, 0.8343], ["N", 0.6255, 0.3647, 0.8861], ["N", 0.2071, 0.8994, 0.8429], ["N", 0.1705, 0.0976, 0.8867], ["Si", 0.6927, 0.3119, 0.8427], ["Si", 0.8999, 0.8904, 0.918], ["N", 0.2738, 0.2794, 0.5758], ["N", 0.4462, 0.2471, 0.4819], ["N", 0.0034, 0.7602, 0.7172], ["N", 0.2758, 0.0549, 0.6763], ["Si", 0.8915, 0.6764, 0.5964], ["N", 0.3448, 0.4303, 0.7893], ["Si", 0.3087, 0.6272, 0.8709], ["Si", 0.6097, 0.2497, 0.9197], ["Si", 0.8052, 0.0003, 0.663], ["Si", 0.7039, 0.8532, 0.8817], ["N", 0.8896, 0.9476, 0.6261], ["N", 0.09, 0.1712, 0.5489], ["Si", 0.0986, 0.9929, 0.862], ["Si", 0.0746, 0.0649, 0.584], ["N", 0.7641, 0.4256, 0.8203], ["N", 0.5708, 0.8674, 0.9084], ["N", 0.1953, 0.5766, 0.7354], ["Si", 0.0416, 0.1045, 0.7575], ["Si", 0.5011, 0.7942, 0.6233], ["N", 0.7265, 0.5824, 0.8775], ["N", 0.8339, 0.7745, 0.8921], ["Si", 0.3697, 0.1639, 0.6821], ["N", 0.2923, 0.665, 0.6683], ["Si", 0.3892, 0.1865, 0.9436], ["N", 0.8144, 0.6336, 0.5044], ["Si", 0.6265, 0.0758, 0.6913], ["N", 0.7373, 0.1339, 0.6586], ["N", 0.73, 0.012, 0.5582], ["N", 0.7509, 0.2099, 0.9322], ["Si", 0.2201, 0.2132, 0.5336], ["Si", 0.1423, 0.4469, 0.5118], ["Si", 0.1098, 0.6173, 0.9311], ["N", 0.3324, 0.8727, 0.5516], ["N", 0.2459, 0.6417, 0.8232], ["N", 0.1031, 0.1127, 0.9717], ["Si", 0.8043, 0.7802, 0.5126], ["Si", 0.3641, 0.0121, 0.5351], ["N", 0.9063, 0.382, 0.8944], ["Si", 0.861, 0.458, 0.6611], ["Si", 0.5708, 0.2034, 0.766], ["Si", 0.4966, 0.7358, 0.9173], ["Si", 0.8659, 0.6301, 0.8895], ["N", 0.9555, 0.53, 0.6943], ["N", 0.4414, 0.0235, 0.8497], ["Si", 0.7219, 0.7984, 0.7898], ["Si", 0.9907, 0.1066, 0.5168], ["Si", 0.7701, 0.2626, 0.6362], ["N", 0.4109, 0.8231, 0.8031], ["N", 0.0276, 0.5046, 0.4901], ["N", 0.0231, 0.5996, 0.771], ["N", 0.143, 0.4717, 0.9329], ["N", 0.3873, 0.7364, 0.9518], ["Si", 0.9288, 0.5598, 0.5225], ["N", 0.5092, 0.022, 0.5147], ["N", 0.3772, 0.2502, 0.8553], ["N", 0.4031, 0.0554, 0.9311], ["Si", 0.3383, 0.8571, 0.7582], ["Si", 0.5128, 0.7437, 0.8284], ["N", 0.9861, 0.0367, 0.8317], ["N", 0.2806, 0.1003, 0.5098], ["Si", 0.7121, 0.5708, 0.8249], ["N", 0.7858, 0.7275, 0.6912], ["N", 0.0753, 0.1389, 0.63], ["N", 0.8767, 0.8493, 0.4754], ["N", 0.0994, 0.3679, 0.7526], ["N", 0.4777, 0.6686, 0.5211], ["Si", 0.2909, 0.425, 0.5709], ["N", 0.8692, 0.1798, 0.513], ["Si", 0.2977, 0.1315, 0.7692], ["N", 0.4078, 0.6215, 0.7472], ["N", 0.0813, 0.1543, 0.7096], ["N", 0.1575, 0.3387, 0.6689], ["Si", 0.0274, 0.876, 0.6324], ["N", 0.7973, 0.5724, 0.6359], ["Si", 0.6956, 0.6327, 0.6679], ["N", 0.3546, 0.066, 0.5853], ["Si", 0.3888, 0.2073, 0.5941], ["N", 0.8419, 0.7934, 0.565], ["N", 0.3315, 0.4813, 0.8803], ["N", 0.5417, 0.3258, 0.7345], ["Si", 0.3764, 0.3632, 0.4931], ["Si", 0.302, 0.3783, 0.6567], ["N", 0.4502, 0.8235, 0.4634], ["Si", 0.7458, 0.1118, 0.8922], ["N", 0.0147, 0.7856, 0.816], ["Si", 0.5174, 0.1774, 0.5159], ["N", 0.9457, 0.3452, 0.9659], ["N", 0.6664, 0.1078, 0.7418], ["N", 0.2149, 0.9149, 0.9526], ["Si", 0.157, 0.2775, 0.7173], ["N", 0.4201, 0.6877, 0.5987], ["Si", 0.4762, 0.1635, 0.8342], ["N", 0.5768, 0.6144, 0.8037], ["N", 0.7849, 0.9738, 0.8973], ["Si", 0.7613, 0.1576, 0.5449], ["N", 0.5975, 0.2365, 0.8149], ["Si", 0.6511, 0.5039, 0.9128], ["Si", 0.283, 0.4213, 0.9278], ["N", 0.3542, 0.4394, 0.701], ["Si", 0.2978, 0.9354, 0.5992], ["N", 0.0757, 0.9332, 0.6763], ["Si", 0.8258, 0.3341, 0.9358], ["Si", 0.3211, 0.5842, 0.7065], ["N", 0.0304, 0.943, 0.9043], ["Si", 0.2419, 0.2199, 0.8787], ["N", 0.3185, 0.4729, 0.6191], ["N", 0.1423, 0.6935, 0.9746], ["N", 0.1816, 0.5008, 0.5541], ["N", 0.6591, 0.8238, 0.5061], ["Si", 0.6652, 0.8114, 0.6985], ["N", 0.4319, 0.1745, 0.7819], ["N", 0.2209, 0.3275, 0.4964], ["N", 0.792, 0.1915, 0.8511], ["Si", 0.9241, 0.6835, 0.683], ["N", 0.8122, 0.433, 0.4697], ["N", 0.1876, 0.3295, 0.8447], ["Si", 0.107, 0.3028, 0.8031], ["Si", 0.803, 0.0421, 0.7522], ["Si", 0.5003, 0.0067, 0.8993], ["N", 0.5051, 0.2678, 0.953], ["N", 0.733, 0.4422, 0.9493], ["N", 0.6228, 0.6172, 0.4602], ["N", 0.562, 0.6061, 0.9359], ["N", 0.5102, 0.2336, 0.5666], ["Si", 0.4343, 0.7648, 0.5552], ["N", 0.4048, 0.4312, 0.5416], ["N", 0.9641, 0.5885, 0.927], ["Si", 0.1323, 0.064, 0.6712], ["Si", 0.0563, 0.5005, 0.7361], ["Si", 0.5566, 0.6398, 0.7519], ["Si", 0.7179, 0.528, 0.4894], ["N", 0.9746, 0.7353, 0.6355], ["Si", 0.3447, 0.9423, 0.8247], ["Si", 0.3003, 0.5745, 0.7807], ["N", 0.7296, 0.3728, 0.6722], ["N", 0.946, 0.5706, 0.5706], ["N", 0.814, 0.9161, 0.784], ["Si", 0.6271, 0.3248, 0.552], ["N", 0.4386, 0.7016, 0.8706], ["N", 0.9639, 0.0093, 0.5565], ["N", 0.9151, 0.327, 0.6423], ["N", 0.9414, 0.5637, 0.8473], ["Si", 0.2479, 0.7771, 0.9462], ["N", 0.392, 0.8873, 0.636], ["N", 0.4052, 0.8589, 0.716], ["N", 0.972, 0.3037, 0.8208], ["N", 0.8992, 0.1413, 0.7705], ["N", 0.9074, 0.8645, 0.9687], ["Si", 0.4874, 0.5233, 0.5168], ["Si", 0.6153, 0.928, 0.5412], ["Si", 0.1285, 0.0198, 0.9341], ["N", 0.206, 0.7868, 0.766], ["N", 0.3601, 0.4615, 0.9711], ["Si", 0.3341, 0.6121, 0.6266], ["Si", 0.9016, 0.4192, 0.8447], ["N", 0.0529, 0.0624, 0.4743], ["N", 0.2091, 0.69, 0.9026], ["N", 0.8713, 0.9882, 0.7088], ["N", 0.2789, 0.2739, 0.9261], ["N", 0.4832, 0.0788, 0.687], ["Si", 0.8509, 0.9386, 0.5756], ["N", 0.6734, 0.9431, 0.6787], ["Si", 0.3927, 0.3597, 0.7437], ["N", 0.6245, 0.5526, 0.7108], ["N", 0.5506, 0.8433, 0.5768], ["N", 0.4254, 0.4838, 0.4709], ["Si", 0.1089, 0.7011, 0.7455]]}, "definitions": "The barrier for holes is the channel's valence edge less the insulator's, and that for electrons is the insulator's conduction edge less the channel's. By our own rule, the glass's valence edge passes over one filled level for every 20 anions, which in oxides usually puts it 0.2 to 0.7 eV under the highest, and with nitrogen can put it further. Its conduction edge passes over up to as many empty levels that are spread over fewer than ten atoms.", "notes_on_the_results": {"why_null": "Most of this design's stacks have no gap, so charge can cross their interfaces and pin the line-up. The mean barriers are left null, as are those of each stack with no gap."}, "run_times": ["r²SCAN and HSE06 on the channel's crystal in our DFT code (8 atoms): 322 s on 16 vCPUs (Intel Xeon).", "melt, quench and vibrations of the glass with PET-MAD, 6 runs (133 atoms): 1,193 to 2,616 s each on 4 vCPUs (AMD EPYC, Intel Xeon).", "r²SCAN relaxation of the glass in our DFT code, 4 runs (133 atoms): 79 to 290 s each on 16 vCPUs (AMD EPYC, Intel Xeon).", "levels of the glass in our DFT code, once with HSE06 and twice with dielectric-dependent PBE0, 4 runs (133 atoms): 159 to 554 s each on 16 vCPUs (AMD EPYC).", "r²SCAN relaxation of the glass in our DFT code, with no result, 2 runs: 426 to 489 s each on 16 vCPUs (AMD EPYC, Intel Xeon).", "melt and quench of the insulator on the channel with PET-MAD, 10 runs (285 atoms): 745 to 1,672 s each on 16 vCPUs (AMD EPYC, Intel Xeon).", "r²SCAN relaxation of the stack in our DFT code, 10 runs (285 atoms): 226 to 497 s each on 16 vCPUs (AMD EPYC, Intel Xeon)."]}